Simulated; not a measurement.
{"formula": "FeCrV4O12", "space_group": "C2", "property": "effective masses", "method": {"name": "r²SCAN+U without spin–orbit coupling or phonons, as the bare bands' conductivity masses, averaged over each edge's carriers at 300 K", "program": "The DFT code and BoltzTraP2 26.3.1"}, "notes": ["A carrier's mass is the harmonic mean over directions.", "The distance to the next band is the least at one k-point, among the states within 0.1 eV of the edge.", "A density-of-states mass is that of one band with both spins which would hold as many carriers.", "The moments are held in their order, which a real crystal may have lost at 300 K. Another order, even of nearly the same energy, can halve or double a heavy mass.", "These masses can depend strongly on the U, and with the same U two codes differed by a quarter in one of our tests. Real carriers in such a crystal may hop as small polarons, which are left out.", "Coordinates of k are in the reciprocal axes of the conventional cell.", "The remaining notes are on the crystal's structure and ground state.", "In our tests on oxides, the gap in r²SCAN with a U missed measured ones by 0.5 eV on average, and was about as often too wide as too narrow.", "r²SCAN+U can choose the wrong magnetic order, or give one to a crystal that really has none."], "caution": "Some of these results are doubtful; see the notes after them.", "structure": {"cell": {"a": 10.23, "b": 8.988, "c": 5.461, "beta": 110.12}, "sites": [["Fe", "2a", 0, 0.0018, 0], ["Cr", "2b", 0, 0.8339, 0.5], ["V", "4c", 0.2111, 0.3166, 0.0348], ["V", "4c", 0.2175, 0.5263, 0.561], ["O", "4c", 0.0998, 0.9878, 0.3859], ["O", "4c", 0.11, 0.8381, 0.8782], ["O", "4c", 0.1316, 0.6852, 0.4602], ["O", "4c", 0.1418, 0.3863, 0.7278], ["O", "4c", 0.1571, 0.4182, 0.2394], ["O", "4c", 0.1686, 0.1288, 0.0572]], "relaxed_in": "r²SCAN+U (U = 2.5 eV on Fe, 1 eV on Cr and 1 eV on V)", "starting_structure": "a calculated one from the Alexandria database"}, "values": {"electron_mass_mₑ": 3.7, "electron_masses_by_direction_mₑ": {"at 4° from a": 2.3, "along b": 3.0, "at 4° from the normal to the ab plane": 26}, "electron_density_of_states_mass_mₑ": 3.8, "effective_density_of_conduction_states_at_300_K_per_cm3": 1.9e+20, "conduction_bottom_at": "near k = (0.45, 0, 0.11)", "distance_to_the_next_conduction_band_of_its_spin_eV": 0.13, "distance_to_the_conduction_bottom_of_the_other_spin_eV": 0.64, "hole_mass_mₑ": 11, "hole_masses_by_direction_mₑ": {"at 9° from the normal to the ab plane": 5.3, "at 9° from a": 19, "along b": 23}, "hole_density_of_states_mass_mₑ": 7.6, "effective_density_of_valence_states_at_300_K_per_cm3": 5.3e+20, "valence_top_at": "zone-boundary point k = (1, 0, 0)", "distance_to_the_next_valence_band_of_its_spin_eV": 0.0, "distance_to_the_valence_top_of_the_other_spin_eV": 1.39}, "ground_state": {"method": "r²SCAN+U", "program": "dft", "energy_above_hull_meV_per_atom": 48, "magnetic_order": "ferrimagnetic"}, "notes_on_the_results": {"notes": ["The gap of these bands, 1.15 eV, is well under HSE06's, 2.41, but HSE06 can overstate the gaps of such compounds, so either may be the nearer."], "on_the_method": {"known_error": "We have no test on magnets or on bands as narrow as its electrons' and holes', whose masses depend strongly on the functional and the U, and whose real carriers often hop as small polarons."}}, "run_times": {"this_property": ["r²SCAN+U single point with band energies, 6 runs (18 atoms, 168 k-points, spin-polarised): from 28 s (bands at 2 k-points) to 1.7 min (bands at 320 k-points) on 16 vCPUs (AMD EPYC), summing to 6.9 min.", "BoltzTraP2, band interpolation and Boltzmann transport (18 atoms, 7 bands, 425 irreducible k-points): 6 s on 4 vCPUs (Intel Xeon).", "Together these used 1.8 vCPU-hours."]}}